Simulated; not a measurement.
{"formula": "Pb2NbO2(SeO3)2Cl", "space_group": "P2_1", "property": "spin–orbit splittings at the band edges", "method": {"name": "r²SCAN with spin–orbit coupling", "program": "dft", "known_error": "In our tests on 11 semiconductors with no atom heavier than tellurium, r²SCAN's split-off energies were typically 5% under the measured ones (in Carrier and Wei, arXiv:cond-mat/0403409), while its gaps are usually too narrow, and its spin splittings have had only one test against measurement (Sakano et al., arXiv:1205.3005)."}, "notes": ["The bands, and so the gap, were made self-consistent with spin–orbit coupling, with no atom moved.", "Coordinates of k are in the reciprocal axes of the conventional cell.", "The remaining notes are on the crystal's structure and ground state.", "The gap in r²SCAN is typically 20 to 30% too narrow, by our tests."], "values": {"r²SCAN_gap_without_the_coupling_eV": 2.77, "r²SCAN_gap_with_the_coupling_eV": 2.76, "valence_top_at": "near k = (0, 0.37, 0.5)", "conduction_bottom_at": "Γ", "valence_spin_splitting_meV": 2, "conduction_spin_splitting_meV": 0, "conduction_spin_splitting_coefficient_α_eV_Å": "under 0.05"}, "measured": ["Measured on Pb2NbO2(SeO3)2Cl (monoclinic): band gap 3.67 eV."], "structure": {"cell": {"a": 8.656, "b": 5.429, "c": 10.803, "beta": 112.31}, "sites": [["Pb", "2a", 0.1837, 0, 0.202], ["Pb", "2a", 0.3122, 0.4523, 0.5213], ["Nb", "2a", 0.342, 0.4465, 0.9302], ["Se", "2a", 0.1142, 0.9479, 0.7932], ["Se", "2a", 0.483, 0.4443, 0.2715], ["Cl", "2a", 0.1421, 0.9306, 0.4523], ["O", "2a", 0.0918, 0.3998, 0.2654], ["O", "2a", 0.1262, 0.2184, 0.8807], ["O", "2a", 0.1759, 0.7344, 0.923], ["O", "2a", 0.3185, 0.3815, 0.1267], ["O", "2a", 0.3289, 0.505, 0.7648], ["O", "2a", 0.421, 0.6967, 0.3339], ["O", "2a", 0.4383, 0.2198, 0.3672], ["O", "2a", 0.4695, 0.1415, 0.9637]], "relaxed_in": "r²SCAN", "starting_structure": "a measured one from the Crystallography Open Database"}, "ground_state": {"method": "r²SCAN", "program": "dft", "energy_above_hull_meV_per_atom": 0, "magnetic_order": "none"}, "notes_on_the_results": {"notes": ["Without the coupling, neither edge is a threefold level that lies clear of the other bands, so no split-off energy is given.", "Spins at the valence edge: the band's two branches lie 1.8 meV apart. The edge lies 0.145 Å⁻¹ from the zone-boundary point k = (0, 0.5, 0.5), where time reversal makes them meet, and 23 meV higher than the band there. That is more than the splitting, so the edge has been moved by something else, and no linear coefficient describes it.", "Spins at the conduction edge: the band's two branches lie within 1 meV of each other. Near Γ they have no splitting that is linear in k, or one with a coefficient under 0.05 eV Å. The fit gives about 0.034, which is too small to be resolved here."]}, "run_times": {"this_property": ["r²SCAN+SOC single point with band energies (28 atoms, 24 k-points, with a search for the band edges over many further k-points): 1.9 min on 16 vCPUs (AMD EPYC)."]}}